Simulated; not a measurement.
{"formula": "KHC3O2", "space_group": "P2_1/c", "property": "elastic stiffness", "method": {"name": "r²SCAN, from the stresses under strains of about 1% with the atoms relaxed, at 0 K", "program": "dft", "known_error": "In our tests of r²SCAN on semiconductors and insulators without moments, the bulk modulus was typically 6% from the measured one (167 crystals), and the shear modulus 4%, mostly too high (57)."}, "notes": ["The constants are the independent ones, in Voigt's notation, with x along a and y in the plane of a and b.", "The first three moduli are a polycrystal's, as Hill's means of Reuss's and Voigt's bounds, and they give the sound speeds and the Debye temperature. The hydrostatic bulk modulus is a single crystal's, in the limit of zero pressure. The minimum conductivity is Cahill's estimate of what vibrations alone would carry in the same solid fully disordered, at high temperature, and isn't the crystal's.", "Cahill's estimate counts every atom, as if the stiff vibrations within a molecule carried heat like the rest, so it may be far too high.", "An elastically stable crystal can still have unstable vibrations.", "The remaining notes are on the crystal's structure and ground state.", "The gap in r²SCAN is typically 20 to 30% too narrow, by our tests."], "structure": {"cell": {"a": 3.93, "b": 11.183, "c": 8.36, "beta": 103.4}, "sites": [["K", "4e", 0.2435, 0.1642, 0.46], ["H", "4e", 0.3204, 0.6546, 0.6852], ["C", "4e", 0.3001, 0.6055, 0.4348], ["C", "4e", 0.4025, 0.5894, 0.6053], ["C", "4e", 0.4057, 0.5103, 0.3226], ["O", "4e", 0.1316, 0.6951, 0.367], ["O", "4e", 0.3172, 0.5278, 0.17]], "relaxed_in": "r²SCAN", "starting_structure": "a measured one from the Crystallography Open Database"}, "values": {"bulk_modulus_GPa": 22.9, "shear_modulus_GPa": 9.8, "young_modulus_GPa": 25.7, "poisson_ratio": 0.31, "elastically_stable": true, "elastic_constants_GPa": {"C11": 21.4, "C12": 17.9, "C13": 15.2, "C22": 37.6, "C23": 23.9, "C33": 56.6, "C44": 18.4, "C55": 7.1, "C66": 9.7, "C15": 0.8, "C25": -1.1, "C35": 0.0, "C46": 1.0}, "density_g_per_cm3": 2.01, "hydrostatic_bulk_modulus_GPa": 20.4, "bulk_modulus_bounds_GPa": [20.4, 25.5], "shear_modulus_bounds_GPa": [8.6, 10.9], "universal_anisotropy_index": 1.6, "bulk_over_shear_modulus": 2.35, "young_moduli_along_x_y_z_GPa": [12.3, 19.5, 40.3], "linear_compressibilities_along_x_y_z_per_TPa": [39.5, 4.35, 5.21], "longitudinal_sound_speed_km_per_s": 4.23, "transverse_sound_speed_km_per_s": 2.2, "mean_sound_speed_km_per_s": 2.47, "debye_temperature_K": 314, "minimum_lattice_thermal_conductivity_W_per_m_K": 0.88}, "ground_state": {"method": "r²SCAN", "program": "dft", "energy_above_hull_meV_per_atom": 223, "magnetic_order": "none"}, "run_times": {"this_property": ["r²SCAN relaxation in a fixed cell for the elastic constants, 9 runs (28 atoms, 60 k-points): from 13 s (4 steps) to 26 s (7 steps) on 16 vCPUs (AMD EPYC), summing to 2.9 min."]}}